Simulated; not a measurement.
{"title": "Electromigration: the electrons' wind on Al as it jumps into a vacancy of CuAl2", "method": "Plane-wave PAW DFT, at 570 eV with a Fermi–Dirac smearing of 0.1 eV and no spin–orbit coupling, in a cell of 96 sites at the cold lattice. r²SCAN relaxed this named jump's ends, from shaken starts, and its path, by a nudged elastic band of five images that also tried three routes to the side, and searched its start and top for lower electronic states. Other routes through the crystal weren't searched here. On a spline through that band, and with no further relaxation, 11 images gave self-consistent Hamiltonians on 4×4×4 k-points, which the program projected on s, p and d orbitals on 2×2×2. The highest energy is that of a parabola through the top three. The wind is from our own script, and not from that program. It sets each Hamiltonian into the infinite crystal, solves for the scattered waves at the Fermi level (broadened by 0.06 eV) to all orders, fills them as a current would with one relaxation time for all, and sums their work on the atom and its yielding neighbours. Between images it interpolates the Hamiltonians by a cubic, and takes more points of that wherever the force peaks. PBEsol, RPBE and LAK take the same path, scaled to each one's own volume of the crystal, and start from the same spin state. This is a jump in the bulk, whereas atoms in a thin line mostly move along its boundaries and faces. LAK's energies aren't given.", "our tests": "From cells of 64 sites to ones of 108 or 125, r²SCAN's K changed by 1 to 11% for the own atoms of Al, Cu and Mo, by 9 µΩ·cm (over half of a value near zero) for Rh's, and by 40% for Ni in NiAl. From about 100 sites to twice as many, it changed by 7% for that jump and by 4% for one of Al in CuAl2. Twice as many images changed it by 2% or less for Mn in Cu and Nb in Al3Nb, by 3 and 12 µΩ·cm (17% and nearly all, of values near zero) for Ir in IrAl and Rh in RhSi, and by 6 to 48% for Co in Cu, Rh, Ir, W and Co2Si, whose electronic state seems to switch on the way. A band of 11 images changed it by at most 5% in five crooked jumps, and twice the broadening raised Mo's by 11%. On unrelaxed jumps in PBEsol, a rough second route through the program's own linear response gave the force at the top within about 15% in Cu and Al and 35% in Mo. The single relaxation time is untested, and matters most where electrons and holes nearly cancel.", "lab check": "This method missed its lab check. Against 14 firmly measured effective charges times resistivities, nearly all in noble or simple metals, the main method had the wrong sign in 1 (sodium, whose cold cell distorted), and erred by a factor of 1.7 on average, with a wrong sign counted as tenfold. Against 14 less certain ones it had the wrong sign in 4, and the factor was 3.3. In transition metals its sign was wrong in 3 of 4. Most measurements include the direct force, and laboratories differ severalfold. We found none for Ru, Mo, Rh, Ir, W or a compound.", "host": {"formula": "CuAl2", "structure": "θ phase", "space group": "I4/mcm (140)", "a, b and c in r²SCAN, Å": [6.001, 6.001, 4.8]}, "jump": {"sites": "from the Al site to another", "length, Å": 3.19, "in units of a, b and c": [0.18, -0.5, 0.0], "its path, in r²SCAN": "With its copies this jump leads only within layers."}, "result": {"about": "K is the current's work over the whole jump, divided by the jump's length, the charge e and the current density. It's negative where the atom is pushed along the electrons' flow, towards the anode, and K over the metal's resistivity is the wind's part of this jump's effective charge Z*. The field's direct force isn't in it. An element's measured Z* combines all the jumps that carry it through the crystal, and a solute's also has the flow of vacancies around it.", "the wind's coefficient K, in µΩ·cm, for a current along the jump": {"r²SCAN": -133, "PBEsol": -124, "RPBE": -133, "LAK": -142}, "K with the Fermi level 0.05 eV lower and higher, in r²SCAN": [-132, -134], "direction": "As calculated, with the current along the jump, the wind pushes it along the electrons' flow in each method, and their range is 14% of their mean.", "the size of its mean force at 10 MA/cm², in r²SCAN, eV/µm": 0.13, "the highest energy over the start, with no current, eV": {"r²SCAN": 1.05, "PBEsol": 1.07, "RPBE": 0.92}, "rates": {"about": "The common logarithm of (kT/h) exp(−E/kT), per second, for this jump once the vacancy is there, with the highest energy as E. The prefactor is assumed, so it may be a power of ten or two off. In our tests, larger cells changed such barriers by up to 7%, or by up to about 2.5 powers of ten at 105 °C.", "105 °C": {"r²SCAN": -1.1, "PBEsol": -1.4, "RPBE": 0.6}, "400 °C": {"r²SCAN": 5.3, "PBEsol": 5.1, "RPBE": 6.3}}}, "along the path, in r²SCAN": {"the atom's progress along the jump at each image, Å": [0.03, 0.27, 0.53, 0.85, 1.22, 1.59, 1.95, 2.3, 2.64, 2.95, 3.19], "energy at each image, eV": [0.0, 0.13, 0.44, 0.8, 1.02, 1.03, 0.91, 0.71, 0.41, 0.11, 0.0], "K in each stretch between images, µΩ·cm": [-46, -95, -149, -166, -154, -151, -170, -170, -114, -66], "its nearest atoms in r²SCAN, Å": {"at the start": ["2 Cu at 2.53", "2 Cu at 2.57", "1 Al at 2.73", "2 Al at 2.86", "1 Al at 3.01", "1 Al at 3.02"], "at the top": ["2 Cu at 2.39", "1 Al at 2.53", "2 Al at 2.62"]}, "the whole defect's resistivity, µΩ·cm per at.%": {"by our script, with Ziman's formula, along the jump": {"at the start": 7.36, "at the middle image": 10.3}, "at the start, as a mean over directions": {"by that formula": 6.84, "by the program's own solver, in r²SCAN": 6.65}}}, "series": ["The electrons' wind on the host atoms in conductors for wiring"], "structures, in r²SCAN": {"crystal": {"primitive vectors, Å": [[0.0, 0.0, -4.8004], [3.0007, -3.0007, -2.4002], [-3.0007, -3.0007, 2.4002]], "atoms, Å": ["Cu 0 0 -1.2001", "Cu 0 0 -3.6003", "Al 0.9557 -2.045 -2.4002", "Al -0.9557 -3.9564 -2.4002", "Al -0.9557 -2.045 0", "Al 0.9557 -3.9564 -4.8004"], "supercell, in primitive vectors": [[0, 2, 2], [-2, 2, -2], [-3, 0, -2]]}, "the jump's two sites, Å": [[0.9557, -2.045, -2.4002], [2.045, -5.0457, -2.4002]], "the atom and its nearest at the start, from its first site": ["Al 0.04 -0.017 0.006", "Cu 2.079 -0.926 1.196", "Cu 2.077 -0.928 -1.193", "Cu -0.947 2.029 1.203", "Cu -0.945 2.028 -1.198", "Al -1.894 -1.951 -0.005", "Al 1.103 1.099 2.409", "Al 1.102 1.096 -2.406", "Al 0.046 -1.954 2.305", "Al 0.043 -1.957 -2.305", "Al -1.892 -0.017 2.413", "Al -1.895 -0.019 -2.413", "Al 3.011 1.113 -0.001", "Al 1.087 3.013 0", "Al -2.984 1.073 0", "Cu 2.04 -0.952 3.589", "Cu 2.038 -0.955 -3.586"], "the atom and its nearest at the top, from its first site": ["Al 0.111 -1.458 0.002", "Cu 2.116 -0.976 1.22", "Cu 2.115 -0.979 -1.219", "Al -2.319 -2.16 -0.003", "Al 0.06 -1.911 2.583", "Al 0.058 -1.918 -2.582", "Cu -0.931 -3.877 1.203", "Cu -0.93 -3.881 -1.204", "Al -1.904 -0.026 -2.367", "Al -1.901 -0.018 2.369", "Al 1.07 1.045 2.329", "Al 1.072 1.045 -2.334", "Al 3.001 1.071 -0.002", "Cu -0.973 2.043 -1.186", "Cu -0.973 2.046 1.19", "Al -2.991 1.069 0", "Al 4.098 -1.927 0.002", "Al 3.01 -3.013 2.434", "Al 3.012 -3.015 -2.431", "Cu 2.092 -0.947 3.622", "Cu 2.092 -0.951 -3.62"]}, "run_times": ["r²SCAN relaxation of the perfect crystal (6 atoms): 16 s on 8 vCPUs (AMD EPYC).", "r²SCAN relaxations and nudged elastic band in the DFT code (95 atoms): 1,546 s on 16 vCPUs (AMD EPYC).", "r²SCAN single points along a jump, with their models in local orbitals, in the DFT code (95 atoms): 4,181 s on 16 vCPUs (Intel Xeon 6975P-C).", "PBEsol stresses of the perfect crystal, for its volume, in the DFT code (6 atoms): 25 s on 8 vCPUs (AMD EPYC).", "PBEsol single points along a jump, with their models in local orbitals, in the DFT code (95 atoms): 4,279 s on 16 vCPUs (Intel Xeon Platinum 8488C).", "RPBE stresses of the perfect crystal, for its volume, in the DFT code (6 atoms): 25 s on 8 vCPUs (AMD EPYC).", "RPBE single points along a jump, with their models in local orbitals, in the DFT code (95 atoms): 2,658 s on 16 vCPUs (Intel Xeon 6975P-C).", "LAK stresses of the perfect crystal, for its volume, in the DFT code (6 atoms): 29 s on 8 vCPUs (AMD EPYC).", "LAK single points along a jump, with their models in local orbitals, in the DFT code (95 atoms): 2,127 s on 16 vCPUs (AMD EPYC).", "r²SCAN residual resistivity in the DFT code (95 atoms): 81 s on 16 vCPUs (AMD EPYC)."]}